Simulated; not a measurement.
{"formula": "ScVO4", "space_group": "I4_1/amd", "property": "band gap under pressure", "method": {"name": "r²SCAN, from cells of slightly less and more volume with the shape and atoms relaxed, at 0 K", "program": "dft", "known_error": "In our tests of r²SCAN on nine mostly stiff crystals without moments, the gap's dE/d ln V was on average 1.0 eV from the measured one and its dE/dP 7 meV per GPa, though a soft crystal's error per GPa can be many times that."}, "notes": ["The remaining notes are on the crystal's structure and ground state.", "In our tests on thirteen oxides of pentavalent V, the gap in r²SCAN was from 13% narrower than the measured one to 30% wider, and more often wider."], "values": {"gap_slope_with_pressure_meV_per_GPa": 7.6, "gap_slope_with_log_volume_eV": -1.24, "least_direct_gap_slope_with_log_volume_eV": -1.24, "hydrostatic_bulk_modulus_GPa": 164}, "measured": ["The measured bulk modulus is 178 ± 9 GPa, compressed in silicone oil, at room temperature, by x-ray diffraction under pressure, on a powder (Errandonea et al., arXiv:0905.1206, 2009).", "Crystals usually soften as they warm, so a modulus that is measured at room temperature tends to lie below the true one at 0 K.", "Measured: bulk modulus 178 GPa (zircon, 300 K, high-pressure powder XRD)."], "structure": {"origin_choice": 2, "cell": {"a": 6.78, "c": 6.118}, "sites": [["Sc", "4a", 0, 0.75, 0.125], ["V", "4b", 0, 0.25, 0.375], ["O", "16h", 0, 0.0571, 0.197]], "relaxed_in": "r²SCAN", "starting_structure": "a measured one from the Crystallography Open Database"}, "ground_state": {"method": "r²SCAN", "program": "dft", "energy_above_hull_meV_per_atom": 0, "band_gap_eV": 3.02, "magnetic_order": "none"}, "notes_on_the_results": {"notes": ["With 2% less and more volume (steps of 0.02 in ln V), and the shape and atoms relaxed, the pressure changes by +3.44 and −3.12 GPa, which is a bulk modulus of 164 GPa. Each 1% of volume changes a by 0.37% and c by 0.26%.", "The r²SCAN gap changes by +25 meV when squeezed and by −25 meV when stretched, so dE/d ln V is −1.24 eV and dE/dP is 7.6 meV per GPa.", "The gap stays direct, so the least direct gap has nearly the same slope."]}, "run_times": {"this_property": ["r²SCAN relaxation in a fixed cell, 5 runs (12 atoms, 256 k-points): from 4 s (1 step) to 9 s (5 steps) on 16 vCPUs, summing to 33 s.", "r²SCAN single point with band energies, 3 runs (12 atoms, 4×4×4 k-mesh, bands at 38 k-points): 4 s each on 4 vCPUs (AMD EPYC), summing to 12 s.", "Together these used 9.6 vCPU-minutes."]}}